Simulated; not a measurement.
{"formula": "YPtBi", "space_group": "F-43m", "property": "band gap", "method": {"name": "HSE06, without phonons or spin–orbit coupling, but for the values that name the coupling", "program": "dft", "known_error": "In our tests HSE06 closed several narrow gaps, of up to 0.3 eV, and an optical one of 0.75 eV. A zero can also be false where the real crystal has a lower symmetry."}, "caution": "The crystal's structure or ground state is in some doubt; see the notes after the results.", "structure": {"cell": {"a": 6.675}, "sites": [["Y", "4a", 0, 0, 0], ["Pt", "4c", 0.25, 0.25, 0.25], ["Bi", "4b", 0.5, 0.5, 0.5]], "relaxed_in": "r²SCAN+rVV10", "starting_structure": "a calculated one from the Materials Project"}, "values": {"band_gap_eV": 0.0, "band_gap_with_spin_orbit_eV": 0.0}, "ground_state": {"method": "r²SCAN+rVV10", "program": "dft", "energy_above_hull_meV_per_atom": 0, "band_gap_eV": 0.0, "band_gap_with_spin_orbit_eV": 0.0, "magnetic_order": "none"}, "notes_on_the_results": {"notes": ["The bands touch, cross or nearly do, so any gap is under 0.05 eV.", "The band edges aren't followed once the gap has closed, so how far the bands overlap or have crossed is unknown.", "When HSE06 is made self-consistent with spin–orbit coupling, any gap is still under 0.05 eV.", "The remaining notes are on the crystal's structure and ground state.", "The ground state's bands, in r²SCAN+rVV10, touch or overlap only slightly, and that functional can close a real gap."]}, "run_times": {"this_property": ["HSE06 single point (3 atoms, 6×6×6 k-mesh): 13 s on 16 vCPUs (AMD EPYC).", "HSE06+SOC single point with band energies (3 atoms, 6×6×6 k-mesh, bands at 1 k-point): 79 s on 16 vCPUs (AMD EPYC).", "Together these used 25 vCPU-minutes."]}}